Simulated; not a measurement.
{"formula": "VNi2Zn", "space_group": "Fm-3m", "property": "magnetic ground state among collinear orders", "method": {"name": "r²SCAN", "program": "dft", "known_error": "On metals of V to Ni other than oxides and halides in our tests, it told rightly whether a magnet has a net moment or is an antiferromagnet in 82 of 96, made strong magnets' net moments 14% too large on average, and gave moments to 13 of 22 that have no magnetic order. Its competing phases and elements may have used any of our builds. Put on one zero, their energies agreed within 0.13 meV per atom in nine of ten, but about one magnetic run in fifty ended in another state."}, "notes": ["The moments are spins alone, and a site's is that within a sphere whose radius is about 0.4 of its atom's shortest bond.", "Moments that are too large can reverse the polarisation's sign, as they do in iron.", "In our tests r²SCAN made most magnetic metals' net moments too large, a few by over half. A weak moment can be several times too large, and even a large one may not be real."], "caution": "Some of these results are doubtful; see the notes after them.", "structure": {"cell": {"a": 5.722}, "sites": [["V", "4a", 0, 0, 0], ["Ni", "8c", 0.25, 0.25, 0.25], ["Zn", "4b", 0.5, 0.5, 0.5]], "relaxed_in": "r²SCAN", "starting_structure": "a calculated one from the Alexandria database"}, "values": {"magnetic_order": "ferromagnetic", "kind_of_order_is_decided_in_this_method": true, "net_moment_μB_per_formula_unit": 1.22, "magnetisation_T": 0.3, "site_moments_μB": {"V": 0.67, "Ni": 0.26}, "spin_polarisation_at_fermi_level_percent": -32, "list_of_orders": [{"order": "parallel spins", "energy_meV_per_magnetic_atom": 0}, {"order": "spins opposed in 1/4 of the Ni–V pairs at 2.48 Å and half of the V–V pairs at 4.05 Å (0.5 μB on V)", "energy_meV_per_magnetic_atom": 24}, {"order": "spins opposed in half of the V–V pairs at 4.05 Å (0.4 μB on V and 0.1 μB on Ni)", "energy_meV_per_magnetic_atom": 28}]}, "ground_state": {"method": "r²SCAN", "program": "dft", "energy_above_hull_meV_per_atom": 50}, "notes_on_the_results": {"notes": ["By their coarse meshes of k-points, the list's energies can be several meV off.", "The polarisation is averaged over about 0.1 eV, and is negative since it favours the minority spin.", "In a separate calculation of its elastic constants at 0 K, a strain lowered the structure's energy, so it came out mechanically unstable. These values are for it undistorted.", "Another structure of this formula, one from Alexandria in space group P4/mmm, lies 45 meV per atom below the crystal.", "This is the lowest state found from nine collinear starts. The list's distances and energies, per V, are from rougher runs with fewer k-points, on the structure relaxed from parallel spins. With the full k-points, and relaxed only where that promised a gain, the best other state lies 29 meV per V higher. The list leaves out further states, from +29 up."]}}